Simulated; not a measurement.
{"formula": "BaNi6Ga12", "space_group": "R-3m", "property": "optical response and colour of a metal", "method": {"name": "r²SCAN", "program": "dft", "known_error": "In our tests on 21 metals, its reflectance near 633 nm missed the measured one by 4 percentage points in the median, but by 19 to 28 in copper, TiN and AuAl₂, and in an earlier test by 38 in VN."}, "notes": ["The spectrum is that of independent particles, without local fields or spin–orbit coupling. The free electrons' damping isn't calculated, but taken as 0.1 eV. The transitions between bands are smeared by 0.1 eV, and their lifetimes, which would smooth peaks and dips, are left out.", "A reflectance is a flat surface's at normal incidence, and the colour is that of its mirror reflection in daylight. They and ε are means over polarisations. The film is free-standing and has that mean ε, and the sunlight is AM1.5G. The sphere is far smaller than the wavelength, and a value for a range is a mean over photon energy.", "The lowest plasmon is taken as the first energy at which ε₁ rises through zero with an ε₂ under 2, or under 5 if that zero is sharp. The strongest peak of energy loss can lie far higher. Over 8 eV ε₁ often grazes zero, so the plasmon can be many eV wide, and another zero could have counted. Its energy hasn't been tested against measurement."], "structure": {"cell": {"a": 10.972, "c": 8.49}, "sites": [["Ba", "3a", 0, 0, 0], ["Ni", "18h", 0.1399, 0.8601, 0.5888], ["Ga", "18g", 0.381, 0, 0.5], ["Ga", "18h", 0.0888, 0.9112, 0.3337]], "relaxed_in": "r²SCAN", "starting_structure": "a calculated one from the Alexandria database"}, "values": {"unscreened_plasma_energy_of_free_electrons_eV": 3.07, "polarisation_of_plasmon_and_onset": "none, as they are those of the mean ε", "lowest_plasmon_eV": 13.82, "interband_onset_eV": null, "reflectance_percent": {"450 nm": 56, "550 nm": 59, "633 nm": 62, "650 nm": 63}, "permittivity_at_633_nm": {"ε1": -6.7, "ε2": 26}, "interband_ε2": {"0.5 eV": 106, "0.75 eV": 63, "1 eV": 43, "1.25 eV": 40, "1.5 eV": 36, "2 eV": 25, "3 eV": 16, "5 eV": 8.3}, "plasmonic_quality_−ε1/ε2_at_633_nm": 0.26, "colour_CIELAB": {"L*": 81, "a*": 1, "b*": 3, "C*": 3}, "sunlight_absorbed_by_an_opaque_piece_percent": 37, "daylight_through_a_10_nm_film_percent": 20, "width_of_hyperbolic_range_eV": 0.0, "absorption_of_a_small_sphere_in_water_um2_per_um3": {"400 to 700 nm": 13, "700 to 1350 nm": 3.8}, "mean_interband_ε2_from_800_to_2500_nm": 53}, "ground_state": {"method": "r²SCAN", "program": "dft", "energy_above_hull_meV_per_atom": 96, "magnetic_order": "none"}, "notes_on_the_results": {"notes": ["The free electrons' plasma energy is 3.07 eV (3.0 across c and 3.1 along c). With the transitions between bands, the lowest plasmon lies at 13.82 eV, where the mean ε₁ rises through zero and ε₂, with the free electrons' part, is 0.63.", "The mean ε₂ of the transitions between bands is already over 1 at 0.3 eV, the lowest energy that is looked at, so no onset is given. A clear window, in which it stays under 1 just above the plasmon, is looked for only where the plasmon lies under 5 eV.", "At 633 nm, depending on the polarisation, it reflects 65% across c and 57% along c, a contrast of 8 points.", "The absorption of a small sphere of it in water has no strong, clear peak between 0.5 and 5 eV, but rises to 63 μm² per μm³ by 5 eV. The sphere's plasmon needs ε₁ near −3.5 and a small ε₂.", "From 2.16 eV to 2.83 eV, ε₁ is negative for one polarisation and positive for another, and that is the widest of several such stretches. But to count as hyperbolic it has to be larger in size than ε₂ in both, and no such range is 0.05 eV wide. Within that stretch it comes nearest at 2.32 eV, where ε is −7.8 + 22i across c and 1.6 + 18i along c."]}, "run_times": {"this_property": ["r²SCAN single point with independent-particle optics (19 atoms, 208 k-points, 263 bands, k·p interpolation between the k-points): 7.0 min on 4 vCPUs (Intel Xeon)."]}}